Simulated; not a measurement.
{"formula": "K3CuP2S7", "space_group": "P2_1/c", "property": "Bader charges", "method": {"name": "r²SCAN+rVV10, with Bader's analysis of the density", "program": "our DFT code", "known_error": "In our tests on over 100 crystals, our DFT code's and VASP's mean charges of an element differed by 0.01 e in the median, and by about 0.3 e at most, in perchlorates, where our DFT code's match a calculation with all the electrons."}, "notes": ["Sites are numbered by element in the order of the structure's list, and are given only where an element's atoms differ by 0.05 e or more.", "A Bader charge is not an oxidation state: in a salt it's usually smaller, and in an alloy it also counts how the atoms share the space.", "Our own script averages the atoms' charges, and gives any maximum of the density on a bond between two like atoms of a non-metal or metalloid to those atoms.", "The remaining notes are on the crystal's structure and ground state.", "r²SCAN+rVV10 puts Cu's and Ag's filled d levels too high, so such a compound's gap is typically 0.6 to 1.1 eV too narrow, and can close."], "values": {"mean_charges_e": {"K": 0.84, "Cu": 0.49, "P": 1.55, "S": -0.87}, "charges_of_unlike_sites_e": {"P1": 1.6, "P2": 1.51, "S1": -1.01, "S2": -0.86, "S3": -0.67, "S4": -0.97, "S5": -0.84, "S6": -0.95, "S7": -0.81}, "mean_basin_volumes_Å3": {"K": 21.4, "Cu": 16.8, "P": 10.3, "S": 31.1}}, "structure": {"cell": {"a": 15.021, "b": 6.671, "c": 12.943, "beta": 99.42}, "sites": [["K", "4e", 0.0274, 0.2227, 0.4042], ["K", "4e", 0.1972, 0.7366, 0.8175], ["K", "4e", 0.4276, 0.133, 0.8399], ["Cu", "4e", 0.3033, 0.5186, 0.0643], ["P", "4e", 0.146, 0.2404, 0.6702], ["P", "4e", 0.3385, -0.0012, 0.1148], ["S", "4e", 0.0123, 0.1949, 0.1492], ["S", "4e", 0.1635, 0.5205, 0.0919], ["S", "4e", 0.1918, 0.0147, 0.0854], ["S", "4e", 0.209, 0.2354, 0.8183], ["S", "4e", 0.3615, 0.7052, 0.5042], ["S", "4e", 0.3848, 0.5991, 0.7592], ["S", "4e", 0.3957, 0.2366, 0.581]], "relaxed_in": "r²SCAN+rVV10", "starting_structure": "a calculated one from the Materials Project"}, "ground_state": {"method": "r²SCAN+rVV10", "program": "our DFT code", "energy_above_hull_meV_per_atom": 0, "magnetic_order": "none"}, "run_times": {"this_property": ["Our DFT code, r²SCAN+rVV10 single point with Bader charges (52 atoms, 36 k-points): 56 s on 16 vCPUs (AMD EPYC)."]}}